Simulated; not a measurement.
{"formula": "Cs2PdIrO4", "space_group": "Amm2", "property": "band gap", "method": {"name": "HSE06, without phonons or spin–orbit coupling", "program": "dft", "known_error": "In our one test on a magnet of a 4d or 5d metal HSE06's gap was about 2 eV wider than the measured one, and in 44 magnetic insulators of 3d metals it missed by 0.7 eV on average."}, "notes": ["Whether the gap is direct is judged in the zone of the magnetic cell, which is twice as large as the crystal's primitive cell and folds its bands.", "Excitations within a partly filled d shell can absorb light far below this gap.", "Spin–orbit coupling, which is left out, may change this gap.", "The remaining notes are on the crystal's structure and ground state.", "The magnetic orders were compared without spin–orbit coupling, which is strong on Ir, and can change which is lowest.", "r²SCAN can choose the wrong magnetic order, or give one to a crystal that really has none."], "structure": {"cell": {"a": 5.887, "b": 5.368, "c": 12.422}, "sites": [["Cs", "2a", 0, 0, 0], ["Cs", "2b", 0.5, 0, 0.3705], ["Pd", "2a", 0, 0, 0.6865], ["Ir", "2b", 0.5, 0, 0.6815], ["O", "4c", 0.2572, 0, 0.5794], ["O", "4c", 0.2657, 0, 0.7887]], "relaxed_in": "r²SCAN", "starting_structure": "a calculated one from the Open Quantum Materials Database"}, "values": {"band_gap_eV": 2.57, "gap_type": "indirect", "least_direct_gap_eV": 2.6, "band_gap_with_spin_orbit_eV": null}, "ground_state": {"method": "r²SCAN", "program": "dft", "energy_above_hull_meV_per_atom": 26, "band_gap_eV": 1.35, "band_gap_with_spin_orbit_eV": 1.13, "magnetic_order": "antiferromagnetic"}, "notes_on_the_results": {"notes": ["HSE06 with spin–orbit coupling isn't set up here for magnets. The change that the coupling makes in r²SCAN would leave a gap of 2.35 eV, but what it does to this partly filled shell there needn't hold in HSE06."]}, "run_times": {"this_property": ["HSE06 single point with band energies (16 atoms, 24 k-points, bands at 4 k-points, spin-polarised): 91 s on 16 vCPUs (Intel Xeon)."]}}